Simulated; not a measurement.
{"formula": "MoFe14Al", "space_group": "Cmmm", "property": "orbital make-up of the electronic states", "method": {"name": "r²SCAN, with Löwdin's projections of the states", "program": "our DFT code", "known_error": "In our tests on 61 crystals, our DFT code and VASP agreed within 0.05 eV on a centre and 1 point on a share nine times in ten, but another choice of orbitals often changes a share by 10 to 60% of itself, and typically moves a centre by 0.1 eV, or by 0.3 for an early metal's d and 0.7 for a metal's p."}, "notes": ["Our DFT code projects the states on free atoms' orbitals, made orthogonal by Löwdin's method, and our own script averages over energy, so counts and shares are approximate.", "A shell's centre is the mean energy of the middle 80% of its filled states, over all its element's atoms, and its marks are the means around their 10% and 90% points. Its count includes its share of the bonds, so a formally empty shell has one too.", "Energies are from the Fermi level, and states are counted down to −12 eV, or −17 for Mo 4d and Al 3p. A shell may have gaps between its marks, so its centre is a mean and needn't be a level. Weight in a distant band can pull a mark far out, and the centre too.", "Densities of states are of both spins, and are converged to about 5%, except beside narrow peaks and in dips. Those at the Fermi level are averaged over about 0.1 eV, so beside a steep edge they take in its tail.", "The rest of the states lies in shells that aren't named, such as most elements' outer s, or in no orbital, as between the atoms. Most metals' empty p shells aren't projected on, so their neighbours' counts and shares take in part of that weight.", "The remaining notes are on the crystal's structure and ground state.", "r²SCAN puts the magnetic metals Cr, Fe and Co too low in energy beside many of their compounds, so one that has been made can seem unstable, most of all where that element is among its competing phases.", "r²SCAN can give a metal moments that are too large, or that the real one lacks, and can choose the wrong order."], "values": {"filled_shells": {"Mo 4d": {"electrons_per_atom": 5.4, "centre_eV": -3.18, "lower_mark_eV": -5.1, "upper_mark_eV": -0.7}, "Fe 3d": {"electrons_per_atom": 6.8, "centre_eV": -2.44, "lower_mark_eV": -4.5, "upper_mark_eV": -0.8}, "Al 3p": {"electrons_per_atom": 2.8, "centre_eV": -3.73, "lower_mark_eV": -6.3, "upper_mark_eV": -0.9}}, "states_at_the_fermi_level_per_eV_per_atom": 0.56, "mean_states_per_eV_per_atom_in_ranges_from_the_fermi_level": {"−1.5 to 0 eV": 1.25, "−0.3 to 0 eV": 0.64, "0 to 0.3 eV": 0.55, "0 to 1.5 eV": 0.58}, "shares_at_the_fermi_level_percent": {"Fe 3d": 75, "Mo 4d": 9, "Al 3p": 2, "the rest": 13}, "states_at_the_fermi_level_per_eV_per_atom_of_its_element": {"Mo 4d": 0.83, "Fe 3d": 0.48, "Al 3p": 0.21}}, "structure": {"cell": {"a": 5.851, "b": 8.116, "c": 8.123}, "sites": [["Mo", "2a", 0, 0, 0], ["Fe", "2c", 0.5, 0, 0.5], ["Fe", "2d", 0, 0, 0.5], ["Fe", "4e", 0.25, 0.25, 0], ["Fe", "4f", 0.25, 0.25, 0.5], ["Fe", "8n", 0, 0.2535, 0.2496], ["Fe", "8o", 0.2474, 0, 0.2573], ["Al", "2b", 0.5, 0, 0]], "relaxed_in": "r²SCAN", "starting_structure": "a calculated one from the Alexandria database"}, "ground_state": {"method": "r²SCAN", "program": "our DFT code", "energy_above_hull_meV_per_atom": 51, "magnetic_order": "ferrimagnetic"}, "notes_on_the_results": {"notes": ["Within 1.5 eV of the Fermi level the density of states, per eV and atom and averaged over about 0.1 eV, is highest (1.71) at −1.45 eV. Within 1.5 eV of the Fermi level it is lowest (0.47) at +1.00 eV."]}, "run_times": {"this_property": ["Our DFT code, r²SCAN single point with density of states (16 atoms, 320 k-points, 1,568-point k-mesh for the density of states, spin-polarised): 3.4 min on 16 vCPUs (Intel Xeon)."]}}